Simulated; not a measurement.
{"formula": "Mg3NbCo8", "space_group": "P3m1", "property": "magnetic ground state among collinear orders", "method": {"name": "r²SCAN", "program": "dft", "known_error": "On metals of V to Ni other than oxides and halides in our tests, it told rightly whether a magnet has a net moment or is an antiferromagnet in 82 of 96, made strong magnets' net moments 14% too large on average, and gave moments to 13 of 22 that have no magnetic order. Its competing phases and elements may have used any of our builds. Put on one zero, their energies agreed within 0.13 meV per atom in nine of ten, but about one magnetic run in fifty ended in another state."}, "notes": ["The moments are spins alone, and a site's is that within a sphere whose radius is about 0.4 of its atom's shortest bond.", "A label such as Mg1 counts that element's sites, in the structure's order.", "Moments that are too large can reverse the polarisation's sign, as they do in iron.", "r²SCAN puts the magnetic metals Cr, Fe and Co too low in energy beside many of their compounds, so one that has been made can seem unstable, most of all where that element is among its competing phases.", "In our tests r²SCAN made most magnetic metals' net moments too large, a few by over half. A weak moment can be several times too large, and even a large one may not be real."], "caution": "Some of these results are doubtful; see the notes after them.", "values": {"magnetic_order": "ferromagnetic", "kind_of_order_is_decided_in_this_method": true, "net_moment_μB_per_formula_unit": 12.17, "magnetisation_T": 0.91, "site_moments_μB": {"Mg1": -0.07, "Mg2": -0.1, "Mg3": -0.08, "Nb": -0.43, "Co1": 1.86, "Co2": 1.75, "Co3": 1.83, "Co4": 1.7}, "spin_polarisation_at_fermi_level_percent": -47, "list_of_orders": [{"order": "parallel spins", "energy_meV_per_magnetic_atom": 0}, {"order": "spins opposed in all of the Co2–Co4 pairs at 2.39 Å, none of the Co2–Co3 pairs at 2.40 Å, none of the Co1–Co4 pairs at 2.41 Å and none of the Co1–Co3 pairs at 2.45 Å", "energy_meV_per_magnetic_atom": 19.1}, {"order": "spins opposed in none of the Co2–Co4 pairs at 2.39 Å, all of the Co2–Co3 pairs at 2.40 Å, none of the Co1–Co4 pairs at 2.41 Å and none of the Co1–Co3 pairs at 2.45 Å", "energy_meV_per_magnetic_atom": 39}]}, "structure": {"cell": {"a": 4.805, "c": 7.821}, "sites": [["Mg", "1a", 0, 0, 0], ["Mg", "1a", 0, 0, 0.3738], ["Mg", "1b", "1/3", "2/3", 0.4903], ["Nb", "1b", "1/3", "2/3", 0.8666], ["Co", "1c", "2/3", "1/3", 0.4368], ["Co", "1c", "2/3", "1/3", 0.9321], ["Co", "3d", 0.4977, 0.5023, 0.1804], ["Co", "3d", 0.8368, 0.1632, 0.6863]], "relaxed_in": "r²SCAN", "starting_structure": "a calculated one from the Alexandria database"}, "ground_state": {"method": "r²SCAN", "program": "dft", "energy_above_hull_meV_per_atom": 15}, "notes_on_the_results": {"notes": ["By their coarse meshes of k-points, the list's energies can be several meV off.", "The polarisation is averaged over about 0.1 eV, and is negative since it favours the minority spin.", "The opposed moments on Nb are too small to count in the order's name, and over 0.5 μB they would make it ferrimagnetic.", "This is the lowest state found from 19 collinear starts. The list's distances and energies, per Co, are from rougher runs with fewer k-points, on the structure relaxed from parallel spins. With the two compared states relaxed and with the full k-points, the best other state lies 12.5 meV per Co higher. The list leaves out further states, from +57 up."]}}